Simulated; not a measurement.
{"material": "amorphous Y₀.₆La₀.₄O₁.₅ on 4H-SiC", "family": "amorphous insulators on GaN and silicon carbide", "design": {"channel": "4H-SiC", "host": "Y", "guest": "La", "share": 0.4, "nitrogen": 0}, "what": "one periodic stack of amorphous Y₀.₆La₀.₄O₁.₅ and 4H-SiC(0001), with two interfaces", "formula": "La14Y22C120H24O66Si120", "method": "Quenched from the melt with the learned potential PET-MAD, and partly relaxed in r²SCAN with the channel's inner planes held. The barriers use this stack's line-up, HSE06 edges for the channel, and dielectric-dependent PBE0 edges for the vibrating glass. The channel is two mirrored halves, whose backs are capped with hydrogen and face each other across a gap.", "check_against_measurements": {"summary": "Barriers for holes were compared with 18 photoemission values from three groups, mostly of simple oxides on GaN. A change of insulator within one group's values was 0.63 eV off, against 1.03 eV for predicting no change, but among the metal oxides alone it was hardly better than predicting no change. Barriers for electrons failed the same check (1.6 eV off, no better than no change), and oxynitrides, the interface's own dipole and the other properties are unchecked.", "properties": {"barrier for holes": {"bar": "missed, with an error in a change of 0.63 eV, where 0.5 was allowed and predicting no change gives 1.03", "least_change_taken_as_resolved": "0.65 eV"}}, "failed": {"barrier for electrons": "an error in a change of 1.63 eV, against a bar of 0.50 and 1.60 for predicting no change"}}, "known_limit": "Against 12 measured cases on GaN and SiC, ten of this method's conduction edges were within about 0.8 eV, as often high as low. MgO's was about 3 eV too low, and that of an oxide of Al and Ti 1.5 eV too high. So a change in the barrier for electrons between insulators was no better than predicting none.", "caveats": ["By our own rule, a cell is partly crystallised if its cations' strongest Bragg peak is over half a perfect crystal's. Glassy ones have 0.15 to 0.4 of it, and some lie between.", "The hybrid's gaps of these glasses can miss those of real films by about 2 eV either way. Silica's is 9.9 eV against a measured 8.9 (Afanas'ev and Stesmans, 2000), and MgO's barriers on GaN are 2.3 eV for holes and 0.1 for electrons, against a measured 1.2 and 2.8 (Supardan and colleagues, 2019)."], "quench_ps": 13.8, "partly_crystallised": false, "strongest_bragg_peak_of_the_cations": 0.415, "barriers_ev": {"electrons": 0.444, "holes": 1.748}, "r2scan_gap_at_one_k_point_ev": 1.293, "largest_force_left_ev_angstrom": 0.08, "structure_from_learned_potential": {"lattice_angstrom": [[9.228, 5.328, 0.0], [-9.228, 5.328, 0.0], [0.0, 0.0, 46.046]], "sites_fractional": [["Si", 0.9989, 0.4983, 0.5958], ["Si", 0.1637, 0.8308, 0.5978], ["Si", 0.997, 0.0001, 0.5953], ["Si", 0.1624, 0.3282, 0.5961], ["Si", 0.3313, 0.6667, 0.5958], ["Si", 0.331, 0.1656, 0.5964], ["Si", 0.4981, 0.5007, 0.598], ["Si", 0.666, 0.8374, 0.5959], ["Si", 0.4995, 0.9999, 0.5969], ["Si", 0.6698, 0.3358, 0.5954], ["Si", 0.832, 0.6676, 0.5959], ["Si", 0.8334, 0.1683, 0.5886], ["C", 0.1648, 0.6666, 0.5821], ["C", 0.3316, 0.9981, 0.583], ["C", 0.1651, 0.165, 0.5815], ["C", 0.331, 0.498, 0.5828], ["C", 0.4989, 0.8341, 0.582], ["C", 0.4996, 0.3345, 0.5829], ["C", 0.6643, 0.6678, 0.5828], ["C", 0.8318, 0.9992, 0.5802], ["C", 0.6636, 0.166, 0.5809], ["C", 0.8343, 0.502, 0.5815], ["C", 0.9997, 0.8337, 0.5823], ["C", 0.0015, 0.3352, 0.5805], ["Si", 0.1663, 0.6671, 0.5411], ["Si", 0.3327, 0.9991, 0.5414], ["Si", 0.1668, 0.1664, 0.5408], ["Si", 0.3332, 0.4995, 0.5413], ["Si", 0.4995, 0.8334, 0.5409], ["Si", 0.4998, 0.334, 0.5414], ["Si", 0.6657, 0.6664, 0.5413], ["Si", 0.833, 0.9994, 0.5396], ["Si", 0.6655, 0.1663, 0.54], ["Si", 0.8336, 0.5008, 0.5407], ["Si", 0.0005, 0.8333, 0.5411], ["Si", 0.0008, 0.3341, 0.5398], ["C", 0.1667, 0.5, 0.5269], ["C", 0.3333, 0.8333, 0.5269], ["C", 0.1667, 1.0, 0.5269], ["C", 0.3333, 0.3333, 0.5269], ["C", 0.5, 0.6667, 0.5269], ["C", 0.5, 0.1667, 0.5269], ["C", 0.6667, 0.5, 0.5269], ["C", 0.8333, 0.8333, 0.5269], ["C", 0.6667, 1.0, 0.5269], ["C", 0.8333, 0.3333, 0.5269], ["C", 0.0, 0.6667, 0.5269], ["C", 0.0, 0.1667, 0.5269], ["Si", 0.1667, 0.5, 0.4858], ["Si", 0.3333, 0.8333, 0.4858], ["Si", 0.1667, 1.0, 0.4858], ["Si", 0.3333, 0.3333, 0.4858], ["Si", 0.5, 0.6667, 0.4858], ["Si", 0.5, 0.1667, 0.4858], ["Si", 0.6667, 0.5, 0.4858], ["Si", 0.8333, 0.8333, 0.4858], ["Si", 0.6667, 1.0, 0.4858], ["Si", 0.8333, 0.3333, 0.4858], ["Si", 0.0, 0.6667, 0.4858], ["Si", 0.0, 0.1667, 0.4858], ["C", 0.1667, 0.6667, 0.4721], ["C", 0.3333, 0.0, 0.4721], ["C", 0.1667, 0.1667, 0.4721], ["C", 0.3333, 0.5, 0.4721], ["C", 0.5, 0.8333, 0.4721], ["C", 0.5, 0.3333, 0.4721], ["C", 0.6667, 0.6667, 0.4721], ["C", 0.8333, 0.0, 0.4721], ["C", 0.6667, 0.1667, 0.4721], ["C", 0.8333, 0.5, 0.4721], ["C", 0.0, 0.8333, 0.4721], ["C", 0.0, 0.3333, 0.4721], ["Si", 0.1667, 0.6667, 0.4311], ["Si", 0.3333, 0.0, 0.4311], ["Si", 0.1667, 0.1667, 0.4311], ["Si", 0.3333, 0.5, 0.4311], ["Si", 0.5, 0.8333, 0.4311], ["Si", 0.5, 0.3333, 0.4311], ["Si", 0.6667, 0.6667, 0.4311], ["Si", 0.8333, 0.0, 0.4311], ["Si", 0.6667, 0.1667, 0.4311], ["Si", 0.8333, 0.5, 0.4311], ["Si", 0.0, 0.8333, 0.4311], ["Si", 0.0, 0.3333, 0.4311], ["C", 1.0, 0.5, 0.4176], ["C", 0.1667, 0.8333, 0.4176], ["C", 0.0, 0.0, 0.4176], ["C", 0.1667, 0.3333, 0.4176], ["C", 0.3333, 0.6667, 0.4176], ["C", 0.3333, 0.1667, 0.4176], ["C", 0.5, 0.5, 0.4176], ["C", 0.6667, 0.8333, 0.4176], ["C", 0.5, 1.0, 0.4176], ["C", 0.6667, 0.3333, 0.4176], ["C", 0.8333, 0.6667, 0.4176], ["C", 0.8333, 0.1667, 0.4176], ["Si", 1.0, 0.5, 0.3764], ["Si", 0.1667, 0.8333, 0.3764], ["Si", 0.0, 0.0, 0.3764], ["Si", 0.1667, 0.3333, 0.3764], ["Si", 0.3333, 0.6667, 0.3764], ["Si", 0.3333, 0.1667, 0.3764], ["Si", 0.5, 0.5, 0.3764], ["Si", 0.6667, 0.8333, 0.3764], ["Si", 0.5, 1.0, 0.3764], ["Si", 0.6667, 0.3333, 0.3764], ["Si", 0.8333, 0.6667, 0.3764], ["Si", 0.8333, 0.1667, 0.3764], ["C", 0.1667, 0.6667, 0.3627], ["C", 0.3333, 0.0, 0.3627], ["C", 0.1667, 0.1667, 0.3627], ["C", 0.3333, 0.5, 0.3627], ["C", 0.5, 0.8333, 0.3627], ["C", 0.5, 0.3333, 0.3627], ["C", 0.6667, 0.6667, 0.3627], ["C", 0.8333, 0.0, 0.3627], ["C", 0.6667, 0.1667, 0.3627], ["C", 0.8333, 0.5, 0.3627], ["C", 0.0, 0.8333, 0.3627], ["C", 0.0, 0.3333, 0.3627], ["H", 0.1667, 0.6667, 0.3395], ["H", 0.3333, 0.0, 0.3395], ["H", 0.1667, 0.1667, 0.3395], ["H", 0.3333, 0.5, 0.3395], ["H", 0.5, 0.8333, 0.3395], ["H", 0.5, 0.3333, 0.3395], ["H", 0.6667, 0.6667, 0.3395], ["H", 0.8333, 0.0, 0.3395], ["H", 0.6667, 0.1667, 0.3395], ["H", 0.8333, 0.5, 0.3395], ["H", 0.0, 0.8333, 0.3395], ["H", 0.0, 0.3333, 0.3395], ["Si", 0.0018, 0.4998, 0.0], ["Si", 0.1701, 0.8387, 0.0005], ["Si", 0.0021, 0.0026, 0.9987], ["Si", 0.1653, 0.3333, 0.0048], ["Si", 0.3381, 0.6738, 0.9992], ["Si", 0.3348, 0.1747, 0.9996], ["Si", 0.5024, 0.5028, 0.9984], ["Si", 0.6731, 0.842, 0.9993], ["Si", 0.4998, 0.0039, 0.9989], ["Si", 0.6689, 0.337, 0.9977], ["Si", 0.8382, 0.6705, 0.998], ["Si", 0.8342, 0.1657, 0.0008], ["C", 0.169, 0.6688, 0.0133], ["C", 0.3355, 0.0061, 0.0136], ["C", 0.1671, 0.1677, 0.0145], ["C", 0.3359, 0.5042, 0.0132], ["C", 0.5031, 0.8384, 0.0133], ["C", 0.5035, 0.3381, 0.0131], ["C", 0.6696, 0.6703, 0.0121], ["C", 0.8376, 0.0026, 0.0145], ["C", 0.667, 0.1694, 0.0129], ["C", 0.8356, 0.5025, 0.0128], ["C", 0.0016, 0.8359, 0.0133], ["C", 0.999, 0.3344, 0.0149], ["Si", 0.167, 0.6671, 0.0544], ["Si", 0.3341, 0.0014, 0.0544], ["Si", 0.1664, 0.1663, 0.0552], ["Si", 0.334, 0.5008, 0.0547], ["Si", 0.5006, 0.8345, 0.0543], ["Si", 0.5012, 0.3343, 0.0541], ["Si", 0.6675, 0.6672, 0.0537], ["Si", 0.8339, 1.0, 0.0547], ["Si", 0.6662, 0.167, 0.0541], ["Si", 0.8334, 0.5005, 0.054], ["Si", 0.9997, 0.8335, 0.0542], ["Si", 0.9997, 0.3334, 0.0555], ["C", 0.1667, 0.5, 0.0682], ["C", 0.3333, 0.8333, 0.0682], ["C", 0.1667, 1.0, 0.0682], ["C", 0.3333, 0.3333, 0.0682], ["C", 0.5, 0.6667, 0.0682], ["C", 0.5, 0.1667, 0.0682], ["C", 0.6667, 0.5, 0.0682], ["C", 0.8333, 0.8333, 0.0682], ["C", 0.6667, 1.0, 0.0682], ["C", 0.8333, 0.3333, 0.0682], ["C", 0.0, 0.6667, 0.0682], ["C", 0.0, 0.1667, 0.0682], ["Si", 0.1667, 0.5, 0.1094], ["Si", 0.3333, 0.8333, 0.1094], ["Si", 0.1667, 1.0, 0.1094], ["Si", 0.3333, 0.3333, 0.1094], ["Si", 0.5, 0.6667, 0.1094], ["Si", 0.5, 0.1667, 0.1094], ["Si", 0.6667, 0.5, 0.1094], ["Si", 0.8333, 0.8333, 0.1094], ["Si", 0.6667, 1.0, 0.1094], ["Si", 0.8333, 0.3333, 0.1094], ["Si", 0.0, 0.6667, 0.1094], ["Si", 0.0, 0.1667, 0.1094], ["C", 0.1667, 0.6667, 0.1231], ["C", 0.3333, 0.0, 0.1231], ["C", 0.1667, 0.1667, 0.1231], ["C", 0.3333, 0.5, 0.1231], ["C", 0.5, 0.8333, 0.1231], ["C", 0.5, 0.3333, 0.1231], ["C", 0.6667, 0.6667, 0.1231], ["C", 0.8333, 0.0, 0.1231], ["C", 0.6667, 0.1667, 0.1231], ["C", 0.8333, 0.5, 0.1231], ["C", 0.0, 0.8333, 0.1231], ["C", 0.0, 0.3333, 0.1231], ["Si", 0.1667, 0.6667, 0.1641], ["Si", 0.3333, 0.0, 0.1641], ["Si", 0.1667, 0.1667, 0.1641], ["Si", 0.3333, 0.5, 0.1641], ["Si", 0.5, 0.8333, 0.1641], ["Si", 0.5, 0.3333, 0.1641], ["Si", 0.6667, 0.6667, 0.1641], ["Si", 0.8333, 0.0, 0.1641], ["Si", 0.6667, 0.1667, 0.1641], ["Si", 0.8333, 0.5, 0.1641], ["Si", 0.0, 0.8333, 0.1641], ["Si", 0.0, 0.3333, 0.1641], ["C", 1.0, 0.5, 0.1776], ["C", 0.1667, 0.8333, 0.1776], ["C", 0.0, 0.0, 0.1776], ["C", 0.1667, 0.3333, 0.1776], ["C", 0.3333, 0.6667, 0.1776], ["C", 0.3333, 0.1667, 0.1776], ["C", 0.5, 0.5, 0.1776], ["C", 0.6667, 0.8333, 0.1776], ["C", 0.5, 1.0, 0.1776], ["C", 0.6667, 0.3333, 0.1776], ["C", 0.8333, 0.6667, 0.1776], ["C", 0.8333, 0.1667, 0.1776], ["Si", 1.0, 0.5, 0.2187], ["Si", 0.1667, 0.8333, 0.2187], ["Si", 0.0, 0.0, 0.2187], ["Si", 0.1667, 0.3333, 0.2187], ["Si", 0.3333, 0.6667, 0.2187], ["Si", 0.3333, 0.1667, 0.2187], ["Si", 0.5, 0.5, 0.2187], ["Si", 0.6667, 0.8333, 0.2187], ["Si", 0.5, 1.0, 0.2187], ["Si", 0.6667, 0.3333, 0.2187], ["Si", 0.8333, 0.6667, 0.2187], ["Si", 0.8333, 0.1667, 0.2187], ["C", 0.1667, 0.6667, 0.2324], ["C", 0.3333, 0.0, 0.2324], ["C", 0.1667, 0.1667, 0.2324], ["C", 0.3333, 0.5, 0.2324], ["C", 0.5, 0.8333, 0.2324], ["C", 0.5, 0.3333, 0.2324], ["C", 0.6667, 0.6667, 0.2324], ["C", 0.8333, 0.0, 0.2324], ["C", 0.6667, 0.1667, 0.2324], ["C", 0.8333, 0.5, 0.2324], ["C", 0.0, 0.8333, 0.2324], ["C", 0.0, 0.3333, 0.2324], ["H", 0.1667, 0.6667, 0.2557], ["H", 0.3333, 0.0, 0.2557], ["H", 0.1667, 0.1667, 0.2557], ["H", 0.3333, 0.5, 0.2557], ["H", 0.5, 0.8333, 0.2557], ["H", 0.5, 0.3333, 0.2557], ["H", 0.6667, 0.6667, 0.2557], ["H", 0.8333, 0.0, 0.2557], ["H", 0.6667, 0.1667, 0.2557], ["H", 0.8333, 0.5, 0.2557], ["H", 0.0, 0.8333, 0.2557], ["H", 0.0, 0.3333, 0.2557], ["Y", 0.6636, 0.5529, 0.9297], ["O", 0.4926, 0.5002, 0.9632], ["O", 0.1722, 0.8584, 0.9054], ["O", 0.274, 0.9869, 0.7931], ["Y", 0.6103, 0.9897, 0.789], ["O", 0.1765, 0.8438, 0.9654], ["O", 0.1681, 0.577, 0.9116], ["La", 0.6727, 0.6964, 0.6654], ["O", 0.7237, 0.5153, 0.6871], ["O", 0.6843, 0.1838, 0.6831], ["Y", 0.0729, 0.9239, 0.8704], ["O", 0.5101, 0.0052, 0.6323], ["O", 0.9829, 0.803, 0.6924], ["Y", 0.8757, 0.028, 0.9303], ["Y", 0.4365, 0.3009, 0.8679], ["O", 0.67, 0.756, 0.8364], ["O", 0.5108, 0.7527, 0.7819], ["La", 0.7031, 0.2493, 0.7301], ["O", 0.8439, 0.5108, 0.911], ["O", 0.0357, 0.22, 0.8228], ["O", 0.9993, 0.9138, 0.8234], ["Y", 0.8129, 0.5066, 0.8605], ["O", 0.3892, 0.3421, 0.8177], ["O", 0.455, 0.1516, 0.898], ["O", 0.8433, 0.1696, 0.966], ["O", 0.3078, 0.8033, 0.7414], ["O", 0.6823, 0.3292, 0.6299], ["O", 0.1191, 0.5451, 0.7869], ["O", 0.4807, 0.2236, 0.7434], ["O", 0.9033, 0.4887, 0.7371], ["La", 0.5199, 0.2668, 0.666], ["O", 0.3324, 0.3179, 0.6902], ["O", 0.3289, 0.0148, 0.6881], ["O", 0.3006, 0.5745, 0.8472], ["O", 0.6954, 0.2272, 0.7824], ["La", 0.2671, 0.4838, 0.6656], ["O", 0.0459, 0.7123, 0.8522], ["O", 0.4549, 0.8434, 0.8849], ["O", 0.8317, 0.6693, 0.6312], ["Y", 0.1838, 0.1314, 0.8071], ["Y", 0.2246, 0.6986, 0.8736], ["Y", 0.8435, 0.9876, 0.8376], ["Y", 0.1399, 0.5818, 0.7353], ["O", 0.9802, 0.003, 0.6301], ["Y", 0.5028, 0.7689, 0.7316], ["O", 0.5559, 0.5002, 0.7688], ["O", 0.3472, 0.6759, 0.9638], ["O", 0.1573, 0.8212, 0.634], ["La", 0.7281, 0.7198, 0.7903], ["O", 0.9374, 0.0925, 0.6903], ["O", 0.9426, 0.3944, 0.8569], ["O", 0.3426, 0.4209, 0.8954], ["La", 0.0722, 0.7527, 0.8008], ["O", 0.1525, 0.6193, 0.6863], ["O", 0.6885, 0.0608, 0.8336], ["O", 0.0071, 0.0096, 0.9639], ["O", 0.1433, 0.3143, 0.6311], ["Y", 0.3705, 0.3553, 0.7364], ["O", 0.6634, 0.0093, 0.7407], ["Y", 0.5894, 0.083, 0.8733], ["O", 0.6747, 0.3427, 0.9623], ["Y", 0.8266, 0.3075, 0.9334], ["La", 0.1115, 0.3169, 0.8712], ["O", 0.3122, 0.5276, 0.7391], ["O", 0.1755, 0.1706, 0.7569], ["O", 0.6859, 0.8665, 0.9645], ["La", 0.2451, 0.44, 0.9401], ["La", 0.7988, 0.1132, 0.6539], ["O", 0.006, 0.4862, 0.9646], ["Y", 0.5215, 0.8457, 0.9333], ["O", 0.3243, 0.1619, 0.6316], ["La", 0.3338, 0.5353, 0.7977], ["Y", 0.0426, 0.6693, 0.9351], ["Y", 0.5221, 0.6545, 0.8722], ["La", 0.897, 0.008, 0.7385], ["O", 0.3306, 0.6715, 0.631], ["O", 0.6269, 0.519, 0.8799], ["O", 0.4864, 0.9987, 0.9632], ["Y", 0.8413, 0.6535, 0.7253], ["O", 0.4748, 0.735, 0.6844], ["O", 0.9212, 0.9911, 0.8838], ["O", 0.8466, 0.6692, 0.9623], ["O", 0.6202, 0.7281, 0.9146], ["O", 0.713, 0.7671, 0.7273], ["La", 0.2684, 0.993, 0.74], ["Y", 0.5823, 0.3438, 0.7975], ["O", 0.9691, 0.8128, 0.7606], ["O", 0.702, 0.0824, 0.9128], ["Y", 0.3492, 0.8421, 0.6639], ["O", 0.4972, 0.5068, 0.634], ["O", 0.2111, 0.1421, 0.8581], ["Y", 0.964, 0.6182, 0.6615], ["O", 0.8092, 0.9781, 0.7876], ["O", 0.8016, 0.5383, 0.8101], ["O", 0.68, 0.8615, 0.6311], ["La", 0.9129, 0.3403, 0.8086], ["O", 0.3254, 0.1858, 0.9648], ["Y", 0.331, 0.0354, 0.9362], ["O", 0.0189, 0.2637, 0.9188], ["O", 0.9978, 0.4852, 0.6308], ["O", 0.6168, 0.2883, 0.8455], ["La", 0.1301, 0.0454, 0.6678]]}, "structure_after_r2scan": {"lattice_angstrom": [[9.228, 5.328, 0.0], [-9.228, 5.328, 0.0], [0.0, 0.0, 46.046]], "sites_fractional": [["Si", 0.9957, 0.4965, 0.5956], ["Si", 0.1628, 0.8284, 0.5978], ["Si", 0.9983, 0.9982, 0.5952], ["Si", 0.1596, 0.3249, 0.5959], ["Si", 0.3284, 0.662, 0.5955], ["Si", 0.3299, 0.1634, 0.5963], ["Si", 0.4966, 0.4981, 0.5979], ["Si", 0.6629, 0.8343, 0.5962], ["Si", 0.4953, 0.9957, 0.5965], ["Si", 0.6681, 0.3352, 0.5949], ["Si", 0.8321, 0.6659, 0.5961], ["Si", 0.8305, 0.1664, 0.5842], ["C", 0.163, 0.664, 0.5821], ["C", 0.3298, 0.9963, 0.5828], ["C", 0.1644, 0.1635, 0.5815], ["C", 0.3288, 0.4946, 0.5827], ["C", 0.4966, 0.8308, 0.582], ["C", 0.498, 0.3324, 0.5827], ["C", 0.6639, 0.6664, 0.5831], ["C", 0.8309, 0.9982, 0.5809], ["C", 0.6616, 0.1637, 0.581], ["C", 0.8325, 0.5006, 0.5812], ["C", 0.9989, 0.832, 0.5823], ["C", 0.9988, 0.3326, 0.5804], ["Si", 0.1658, 0.667, 0.5412], ["Si", 0.3318, 0.9983, 0.5414], ["Si", 0.1672, 0.1661, 0.5408], ["Si", 0.333, 0.4986, 0.5414], ["Si", 0.4987, 0.8322, 0.541], ["Si", 0.4994, 0.334, 0.5414], ["Si", 0.6653, 0.6659, 0.5415], ["Si", 0.8329, 0.9986, 0.5393], ["Si", 0.6644, 0.1658, 0.5394], ["Si", 0.8334, 0.5012, 0.5407], ["Si", 0.0009, 0.8331, 0.5412], ["Si", 0.0012, 0.3346, 0.5393], ["C", 0.1667, 0.5, 0.5269], ["C", 0.3333, 0.8333, 0.5269], ["C", 0.1667, 1.0, 0.5269], ["C", 0.3333, 0.3333, 0.5269], ["C", 0.5, 0.6667, 0.5269], ["C", 0.5, 0.1667, 0.5269], ["C", 0.6667, 0.5, 0.5269], ["C", 0.8333, 0.8333, 0.5269], ["C", 0.6667, 1.0, 0.5269], ["C", 0.8333, 0.3333, 0.5269], ["C", 0.0, 0.6667, 0.5269], ["C", 0.0, 0.1667, 0.5269], ["Si", 0.1667, 0.5, 0.4858], ["Si", 0.3333, 0.8333, 0.4858], ["Si", 0.1667, 1.0, 0.4858], ["Si", 0.3333, 0.3333, 0.4858], ["Si", 0.5, 0.6667, 0.4858], ["Si", 0.5, 0.1667, 0.4858], ["Si", 0.6667, 0.5, 0.4858], ["Si", 0.8333, 0.8333, 0.4858], ["Si", 0.6667, 1.0, 0.4858], ["Si", 0.8333, 0.3333, 0.4858], ["Si", 0.0, 0.6667, 0.4858], ["Si", 0.0, 0.1667, 0.4858], ["C", 0.1667, 0.6667, 0.4721], ["C", 0.3333, 0.0, 0.4721], ["C", 0.1667, 0.1667, 0.4721], ["C", 0.3333, 0.5, 0.4721], ["C", 0.5, 0.8333, 0.4721], ["C", 0.5, 0.3333, 0.4721], ["C", 0.6667, 0.6667, 0.4721], ["C", 0.8333, 0.0, 0.4721], ["C", 0.6667, 0.1667, 0.4721], ["C", 0.8333, 0.5, 0.4721], ["C", 0.0, 0.8333, 0.4721], ["C", 0.0, 0.3333, 0.4721], ["Si", 0.1667, 0.6667, 0.4311], ["Si", 0.3333, 0.0, 0.4311], ["Si", 0.1667, 0.1667, 0.4311], ["Si", 0.3333, 0.5, 0.4311], ["Si", 0.5, 0.8333, 0.4311], ["Si", 0.5, 0.3333, 0.4311], ["Si", 0.6667, 0.6667, 0.4311], ["Si", 0.8333, 0.0, 0.4311], ["Si", 0.6667, 0.1667, 0.4311], ["Si", 0.8333, 0.5, 0.4311], ["Si", 0.0, 0.8333, 0.4311], ["Si", 0.0, 0.3333, 0.4311], ["C", 1.0, 0.5, 0.4176], ["C", 0.1667, 0.8333, 0.4176], ["C", 0.0, 0.0, 0.4176], ["C", 0.1667, 0.3333, 0.4176], ["C", 0.3333, 0.6667, 0.4176], ["C", 0.3333, 0.1667, 0.4176], ["C", 0.5, 0.5, 0.4176], ["C", 0.6667, 0.8333, 0.4176], ["C", 0.5, 1.0, 0.4176], ["C", 0.6667, 0.3333, 0.4176], ["C", 0.8333, 0.6667, 0.4176], ["C", 0.8333, 0.1667, 0.4176], ["Si", 1.0, 0.5, 0.3764], ["Si", 0.1667, 0.8333, 0.3764], ["Si", 0.0, 0.0, 0.3764], ["Si", 0.1667, 0.3333, 0.3764], ["Si", 0.3333, 0.6667, 0.3764], ["Si", 0.3333, 0.1667, 0.3764], ["Si", 0.5, 0.5, 0.3764], ["Si", 0.6667, 0.8333, 0.3764], ["Si", 0.5, 1.0, 0.3764], ["Si", 0.6667, 0.3333, 0.3764], ["Si", 0.8333, 0.6667, 0.3764], ["Si", 0.8333, 0.1667, 0.3764], ["C", 0.1667, 0.6667, 0.3627], ["C", 0.3333, 0.0, 0.3627], ["C", 0.1667, 0.1667, 0.3627], ["C", 0.3333, 0.5, 0.3627], ["C", 0.5, 0.8333, 0.3627], ["C", 0.5, 0.3333, 0.3627], ["C", 0.6667, 0.6667, 0.3627], ["C", 0.8333, 0.0, 0.3627], ["C", 0.6667, 0.1667, 0.3627], ["C", 0.8333, 0.5, 0.3627], ["C", 0.0, 0.8333, 0.3627], ["C", 0.0, 0.3333, 0.3627], ["H", 0.1667, 0.6667, 0.3395], ["H", 0.3333, 0.0, 0.3395], ["H", 0.1667, 0.1667, 0.3395], ["H", 0.3333, 0.5, 0.3395], ["H", 0.5, 0.8333, 0.3395], ["H", 0.5, 0.3333, 0.3395], ["H", 0.6667, 0.6667, 0.3395], ["H", 0.8333, 0.0, 0.3395], ["H", 0.6667, 0.1667, 0.3395], ["H", 0.8333, 0.5, 0.3395], ["H", 0.0, 0.8333, 0.3395], ["H", 0.0, 0.3333, 0.3395], ["Si", 0.0028, 0.4995, 0.9997], ["Si", 0.1695, 0.8369, 0.0004], ["Si", 0.0019, 0.0004, 0.9991], ["Si", 0.1662, 0.3322, 0.0097], ["Si", 0.3378, 0.6733, 0.999], ["Si", 0.3366, 0.1733, 0.9995], ["Si", 0.5031, 0.4999, 0.9988], ["Si", 0.6735, 0.8396, 0.9989], ["Si", 0.5005, 0.0013, 0.9989], ["Si", 0.67, 0.3353, 0.9975], ["Si", 0.8385, 0.6688, 0.9979], ["Si", 0.8339, 0.1632, 0.0006], ["C", 0.1692, 0.6679, 0.0131], ["C", 0.3358, 0.0045, 0.0134], ["C", 0.1682, 0.1665, 0.0144], ["C", 0.3351, 0.5021, 0.0128], ["C", 0.5037, 0.8362, 0.0131], ["C", 0.5043, 0.336, 0.0131], ["C", 0.6695, 0.6685, 0.0119], ["C", 0.8375, 0.001, 0.0143], ["C", 0.6679, 0.1679, 0.0126], ["C", 0.8363, 0.501, 0.0126], ["C", 0.0017, 0.8345, 0.0133], ["C", 0.9996, 0.3332, 0.0146], ["Si", 0.1669, 0.6673, 0.0543], ["Si", 0.3344, 0.0011, 0.0543], ["Si", 0.1665, 0.1653, 0.0557], ["Si", 0.3344, 0.5012, 0.0553], ["Si", 0.5007, 0.8344, 0.0541], ["Si", 0.5019, 0.3337, 0.0541], ["Si", 0.6679, 0.6669, 0.0536], ["Si", 0.8334, 0.9992, 0.0546], ["Si", 0.666, 0.1664, 0.0539], ["Si", 0.8336, 0.5005, 0.0538], ["Si", 0.9993, 0.8329, 0.0542], ["Si", 0.9988, 0.3331, 0.0559], ["C", 0.1667, 0.5, 0.0682], ["C", 0.3333, 0.8333, 0.0682], ["C", 0.1667, 1.0, 0.0682], ["C", 0.3333, 0.3333, 0.0682], ["C", 0.5, 0.6667, 0.0682], ["C", 0.5, 0.1667, 0.0682], ["C", 0.6667, 0.5, 0.0682], ["C", 0.8333, 0.8333, 0.0682], ["C", 0.6667, 1.0, 0.0682], ["C", 0.8333, 0.3333, 0.0682], ["C", 0.0, 0.6667, 0.0682], ["C", 0.0, 0.1667, 0.0682], ["Si", 0.1667, 0.5, 0.1094], ["Si", 0.3333, 0.8333, 0.1094], ["Si", 0.1667, 1.0, 0.1094], ["Si", 0.3333, 0.3333, 0.1094], ["Si", 0.5, 0.6667, 0.1094], ["Si", 0.5, 0.1667, 0.1094], ["Si", 0.6667, 0.5, 0.1094], ["Si", 0.8333, 0.8333, 0.1094], ["Si", 0.6667, 1.0, 0.1094], ["Si", 0.8333, 0.3333, 0.1094], ["Si", 0.0, 0.6667, 0.1094], ["Si", 0.0, 0.1667, 0.1094], ["C", 0.1667, 0.6667, 0.1231], ["C", 0.3333, 0.0, 0.1231], ["C", 0.1667, 0.1667, 0.1231], ["C", 0.3333, 0.5, 0.1231], ["C", 0.5, 0.8333, 0.1231], ["C", 0.5, 0.3333, 0.1231], ["C", 0.6667, 0.6667, 0.1231], ["C", 0.8333, 0.0, 0.1231], ["C", 0.6667, 0.1667, 0.1231], ["C", 0.8333, 0.5, 0.1231], ["C", 0.0, 0.8333, 0.1231], ["C", 0.0, 0.3333, 0.1231], ["Si", 0.1667, 0.6667, 0.1641], ["Si", 0.3333, 0.0, 0.1641], ["Si", 0.1667, 0.1667, 0.1641], ["Si", 0.3333, 0.5, 0.1641], ["Si", 0.5, 0.8333, 0.1641], ["Si", 0.5, 0.3333, 0.1641], ["Si", 0.6667, 0.6667, 0.1641], ["Si", 0.8333, 0.0, 0.1641], ["Si", 0.6667, 0.1667, 0.1641], ["Si", 0.8333, 0.5, 0.1641], ["Si", 0.0, 0.8333, 0.1641], ["Si", 0.0, 0.3333, 0.1641], ["C", 1.0, 0.5, 0.1776], ["C", 0.1667, 0.8333, 0.1776], ["C", 0.0, 0.0, 0.1776], ["C", 0.1667, 0.3333, 0.1776], ["C", 0.3333, 0.6667, 0.1776], ["C", 0.3333, 0.1667, 0.1776], ["C", 0.5, 0.5, 0.1776], ["C", 0.6667, 0.8333, 0.1776], ["C", 0.5, 1.0, 0.1776], ["C", 0.6667, 0.3333, 0.1776], ["C", 0.8333, 0.6667, 0.1776], ["C", 0.8333, 0.1667, 0.1776], ["Si", 1.0, 0.5, 0.2187], ["Si", 0.1667, 0.8333, 0.2187], ["Si", 0.0, 0.0, 0.2187], ["Si", 0.1667, 0.3333, 0.2187], ["Si", 0.3333, 0.6667, 0.2187], ["Si", 0.3333, 0.1667, 0.2187], ["Si", 0.5, 0.5, 0.2187], ["Si", 0.6667, 0.8333, 0.2187], ["Si", 0.5, 1.0, 0.2187], ["Si", 0.6667, 0.3333, 0.2187], ["Si", 0.8333, 0.6667, 0.2187], ["Si", 0.8333, 0.1667, 0.2187], ["C", 0.1667, 0.6667, 0.2324], ["C", 0.3333, 0.0, 0.2324], ["C", 0.1667, 0.1667, 0.2324], ["C", 0.3333, 0.5, 0.2324], ["C", 0.5, 0.8333, 0.2324], ["C", 0.5, 0.3333, 0.2324], ["C", 0.6667, 0.6667, 0.2324], ["C", 0.8333, 0.0, 0.2324], ["C", 0.6667, 0.1667, 0.2324], ["C", 0.8333, 0.5, 0.2324], ["C", 0.0, 0.8333, 0.2324], ["C", 0.0, 0.3333, 0.2324], ["H", 0.1667, 0.6667, 0.2557], ["H", 0.3333, 0.0, 0.2557], ["H", 0.1667, 0.1667, 0.2557], ["H", 0.3333, 0.5, 0.2557], ["H", 0.5, 0.8333, 0.2557], ["H", 0.5, 0.3333, 0.2557], ["H", 0.6667, 0.6667, 0.2557], ["H", 0.8333, 0.0, 0.2557], ["H", 0.6667, 0.1667, 0.2557], ["H", 0.8333, 0.5, 0.2557], ["H", 0.0, 0.8333, 0.2557], ["H", 0.0, 0.3333, 0.2557], ["Y", 0.6619, 0.5352, 0.9316], ["O", 0.4892, 0.4927, 0.9637], ["O", 0.1785, 0.8548, 0.9044], ["O", 0.2481, 0.9515, 0.7928], ["Y", 0.6012, 0.9488, 0.7875], ["O", 0.1753, 0.8391, 0.9652], ["O", 0.1745, 0.5739, 0.9115], ["La", 0.6799, 0.6941, 0.6659], ["O", 0.7201, 0.4993, 0.6842], ["O", 0.6923, 0.1672, 0.681], ["Y", 0.0769, 0.9131, 0.8684], ["O", 0.5021, 0.0, 0.6318], ["O", 0.9794, 0.7878, 0.6954], ["Y", 0.8816, 0.0251, 0.9312], ["Y", 0.4314, 0.2739, 0.8717], ["O", 0.6641, 0.7284, 0.8388], ["O", 0.5011, 0.7097, 0.7819], ["La", 0.6819, 0.2016, 0.7288], ["O", 0.8461, 0.5072, 0.9115], ["O", 0.0223, 0.1988, 0.8225], ["O", 0.9852, 0.8843, 0.824], ["Y", 0.8015, 0.4862, 0.8619], ["O", 0.3571, 0.3174, 0.7957], ["O", 0.4729, 0.1448, 0.9004], ["O", 0.8467, 0.1687, 0.9659], ["O", 0.287, 0.758, 0.7445], ["O", 0.6791, 0.3277, 0.6293], ["O", 0.0833, 0.5034, 0.7869], ["O", 0.4583, 0.1761, 0.7458], ["O", 0.8853, 0.4389, 0.7322], ["La", 0.5208, 0.2519, 0.6651], ["O", 0.3304, 0.2952, 0.6915], ["O", 0.33, 0.9938, 0.6884], ["O", 0.2838, 0.55, 0.8485], ["O", 0.6837, 0.1889, 0.7815], ["La", 0.2769, 0.4694, 0.6653], ["O", 0.0385, 0.6831, 0.8533], ["O", 0.4655, 0.8366, 0.8837], ["O", 0.8365, 0.667, 0.6314], ["Y", 0.1585, 0.0958, 0.802], ["Y", 0.2348, 0.6996, 0.8742], ["Y", 0.832, 0.9588, 0.8375], ["Y", 0.1202, 0.5407, 0.7333], ["O", 0.9822, 0.9991, 0.6301], ["Y", 0.4852, 0.7282, 0.7311], ["O", 0.6106, 0.4723, 0.759], ["O", 0.3467, 0.6721, 0.9636], ["O", 0.1581, 0.8187, 0.6341], ["La", 0.7137, 0.6801, 0.7919], ["O", 0.9272, 0.0604, 0.6888], ["O", 0.8582, 0.3091, 0.8651], ["O", 0.3284, 0.3943, 0.8955], ["La", 0.056, 0.7163, 0.8005], ["O", 0.1479, 0.5955, 0.6864], ["O", 0.6796, 0.0346, 0.8317], ["O", 0.0136, 0.0107, 0.9644], ["O", 0.1318, 0.3076, 0.6309], ["Y", 0.3556, 0.3147, 0.7385], ["O", 0.6443, 0.9659, 0.7402], ["Y", 0.6158, 0.0907, 0.8723], ["O", 0.6759, 0.3414, 0.9619], ["Y", 0.8277, 0.3001, 0.9322], ["La", 0.0977, 0.2877, 0.8715], ["O", 0.295, 0.4877, 0.7402], ["O", 0.1445, 0.109, 0.7516], ["O", 0.6894, 0.8633, 0.964], ["La", 0.2496, 0.4377, 0.9395], ["La", 0.8243, 0.1141, 0.6523], ["O", 0.0078, 0.4828, 0.9643], ["Y", 0.5257, 0.8412, 0.9325], ["O", 0.3226, 0.159, 0.6316], ["La", 0.2957, 0.5053, 0.7977], ["Y", 0.0444, 0.6647, 0.9349], ["Y", 0.5097, 0.6301, 0.8734], ["La", 0.884, 0.9574, 0.7355], ["O", 0.3258, 0.6599, 0.6306], ["O", 0.6165, 0.4931, 0.8813], ["O", 0.4879, 0.9936, 0.9632], ["Y", 0.801, 0.5927, 0.7272], ["O", 0.4649, 0.7108, 0.6839], ["O", 0.9367, 0.994, 0.8833], ["O", 0.8471, 0.6661, 0.9622], ["O", 0.5985, 0.6969, 0.9158], ["O", 0.693, 0.7299, 0.722], ["La", 0.2462, 0.947, 0.738], ["Y", 0.5617, 0.3012, 0.7928], ["O", 0.9354, 0.7592, 0.7618], ["O", 0.706, 0.0667, 0.9138], ["Y", 0.3532, 0.8282, 0.6624], ["O", 0.4947, 0.5022, 0.6339], ["O", 0.2189, 0.1306, 0.8533], ["Y", 0.9579, 0.6036, 0.6628], ["O", 0.7994, 0.9387, 0.7875], ["O", 0.7935, 0.5017, 0.8118], ["O", 0.6797, 0.861, 0.6313], ["La", 0.8767, 0.3026, 0.8116], ["O", 0.3258, 0.1825, 0.9646], ["Y", 0.333, 0.0284, 0.9373], ["O", 0.0226, 0.2585, 0.9198], ["O", 0.99, 0.4788, 0.6303], ["O", 0.5834, 0.2596, 0.8422], ["La", 0.1294, 0.0199, 0.6676]]}, "definitions": "The barrier for holes is the channel's valence edge less the insulator's, and that for electrons is the insulator's conduction edge less the channel's. By our own rule, the glass's valence edge passes over one filled level for every 20 anions, which in oxides usually puts it 0.2 to 0.7 eV under the highest, and with nitrogen can put it further. Its conduction edge passes over up to as many empty levels that are spread over fewer than ten atoms.", "run_times": ["r²SCAN and HSE06 on the channel's crystal (8 atoms): 8 s on 16 vCPUs (Intel Xeon).", "melt, quench and vibrations of the glass with PET-MAD, 6 runs (95 atoms): 1,734 to 2,114 s each on 4 vCPUs (AMD EPYC).", "r²SCAN relaxation of the glass in the DFT code, 6 runs (95 atoms): 116 to 530 s each on 16 vCPUs (AMD EPYC, Intel Xeon).", "levels of the glass in the DFT code, once with HSE06 and twice with dielectric-dependent PBE0, 6 runs (95 atoms): 254 to 1,457 s each on 16 vCPUs (AMD EPYC, Intel Xeon).", "melt and quench of the insulator on the channel with PET-MAD, 10 runs (270 atoms): 1,200 to 3,669 s each on 16 vCPUs (AMD EPYC).", "r²SCAN relaxation of the stack in the DFT code, 10 runs (366 atoms): 205 to 463 s each on 16 vCPUs (AMD EPYC, Intel Xeon)."]}